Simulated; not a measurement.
{"formula": "CaTa4O11", "space_group": "P6_322", "property": "relaxed structure and ground state", "method": {"name": "AM05", "program": "VASP 6.6.1", "in_general": "The crystal is relaxed with density functional theory in VASP, a plane-wave PAW code, using AM05, a GGA functional, with spin. DFT starts from a learned potential's guess (PET-MAD or PET-OMat) where that lies near the starting structure, and from the starting structure too where the guess goes far. A few collinear magnetic orders are tried wherever a moment survives, and the relaxation keeps the starting symmetry unless such an order lowers it. All this is at 0 K, for perfectly ordered crystals, without zero-point energy, spin–orbit coupling, a Hubbard U or long-range dispersion forces. VASP gives the energies, forces and stresses, and our own optimiser moves the atoms and the cell, with the stress corrected for the finite cutoff."}, "values": {"volume_Å3_per_atom": 12.83, "density_g_per_cm3": 7.6, "band_gap_eV": 3.62, "least_direct_gap_eV": 3.68, "magnetic_order": "none"}, "structure": {"cell": {"a": 6.208, "c": 12.301}, "sites": [["Ca", "2c", "1/3", "2/3", 0.25], ["Ta", "2d", "1/3", "2/3", 0.75], ["Ta", "6g", 0.6398, 0, 0], ["O", "4f", "1/3", "2/3", 0.0346], ["O", "6g", 0.2465, 0, 0], ["O", "12i", 0.0543, 0.4349, 0.6557]], "relaxed_in": "AM05", "starting_structure": "a measured one from the Crystallography Open Database", "before_relaxation": {"space_group": "P6_322", "cell": {"a": 6.217, "c": 12.271}, "sites": [["Ca", "2c", "1/3", "2/3", 0.25], ["Ta", "2d", "1/3", "2/3", 0.75], ["Ta", "6g", 0.6411, 0, 0], ["O", "4f", "1/3", "2/3", 0.038], ["O", "6g", 0.25, 0, 0], ["O", "12i", 0.059, 0.43, 0.656]]}}, "measured": ["Measured at an unlisted temperature: a = 6.217 Å and c = 12.271 Å (Isobe et al., Acta Crystallographica B 31, 908, 1975; COD 2106525). The relaxed volume is 0.1% smaller. In the measured cell, the relaxed fractional coordinates put every atom within 0.06 Å of its measured place."], "notes_on_the_results": {"notes": ["Relaxed CaTa₄O₁₁: space group P6_322, 32 atoms in the primitive cell, 12.83 Å³ per atom, 7.60 g/cm³", "Neighbours: Ca has 8 O (6 at 2.45 and 2 at 2.65 Å). Ta1 has 6 O at 1.98 Å [TaO₆ octahedron, angles 82 to 102°]. Ta2 has 7 O (6 at 1.96 to 2.04 and 1 at 2.44 Å) [TaO₇ pentagonal bipyramid]. O1 has 3 Ta at 2.04 Å and 1 Ca at 2.65 Å. O2 has 3 Ta (2 at 1.98 and 1 at 2.44 Å, the nearest two 156° apart). O3 has 2 Ta at 1.96 and 1.98 Å (137° apart) and 1 Ca at 2.45 Å. The shortest Ta–Ta distance is 3.45 Å and Ca–Ta 3.58 Å.", "Elemental O couldn't be calculated in AM05, so there is no formation energy.", "Magnetism: no moments survive from a start with parallel spins.", "Band gap (AM05): 3.62 eV, indirect, from A to a point near k = (0.32, 0.32, 0.2). The least direct gap is 3.68 eV, at a point near k = (0, 0, 0.25). Here k is in the reciprocal axes of the conventional cell."]}, "run_times": {"this_calculation": ["The learned potential PET-MAD, first guess at the structure, which DFT may not use (32 atoms): 18 s on 4 vCPUs (AMD EPYC).", "VASP, AM05 single point, 2 runs (32 atoms): 3.6 min (75 k-points) and 20 min (18 k-points, spin-polarised, light settings) on 32 vCPUs.", "The learned potential PET-OMat, finite-difference Hessian to precondition DFT's relaxation (32 atoms): 11 s on 4 vCPUs (Intel Xeon).", "VASP, AM05 relaxation (32 atoms, 18 k-points, 4 steps): 7.6 min on 32 vCPUs (Intel Xeon).", "VASP, AM05 single point with band energies (32 atoms, 32 k-points, bands at 98 k-points): 13 min on 32 vCPUs (AMD EPYC).", "Together these used 23 vCPU-hours."]}}